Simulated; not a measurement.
{"formula": "La5Sb4As", "space_group": "I4/mmm", "property": "electric field gradients and quadrupole couplings", "method": {"name": "r²SCAN+rVV10", "program": "dft", "known_error": "In our tests on 74 crystals, 83 quadrupole couplings of various elements lay typically 10% from the measured ones, and within 25% four times in five, though small ones can be far off."}, "notes": ["The gradients are for atoms at rest. Vzz is the tensor's principal value of largest size. A coupling is the size of eQVzz/h, for the isotope's tabulated quadrupole moment Q (Stone, IAEA, INDC(NDS)-0833, 2021). A site's number counts its element's sites in the structure's order.", "Spin–orbit coupling is left out, which can move the gradients at and beside Sb. In our tests it moved some heavy elements' by next to nothing, and Bi's in Bi₂Se₃ by over half."], "caution": "The crystal's structure or ground state is in some doubt; see the notes after the results.", "structure": {"cell": {"a": 4.574, "c": 32.286}, "sites": [["La", "2a", 0, 0, 0], ["La", "4e", 0, 0, 0.1999], ["La", "4e", 0, 0, 0.404], ["Sb", "4e", 0, 0, 0.0992], ["Sb", "4e", 0, 0, 0.3014], ["As", "2b", 0, 0, 0.5]], "relaxed_in": "r²SCAN+rVV10", "starting_structure": "a calculated one from the Alexandria database"}, "values": {"sites": {"La1": {"Vzz_1e21_V_per_m2": -4.49, "asymmetry": 0.0, "isotope": "139La", "quadrupole_coupling_size_MHz": 22.4, "highest_NQR_line_MHz": 4.79}, "La2": {"Vzz_1e21_V_per_m2": 1.53, "asymmetry": 0.0, "isotope": "139La", "quadrupole_coupling_size_MHz": 7.62, "highest_NQR_line_MHz": 1.63}, "La3": {"Vzz_1e21_V_per_m2": -0.1, "asymmetry": 0.0, "isotope": "139La", "quadrupole_coupling_size_MHz": 0.502, "highest_NQR_line_MHz": 0.107}, "Sb1": {"Vzz_1e21_V_per_m2": -0.99, "asymmetry": 0.0, "isotope": "121Sb", "quadrupole_coupling_size_MHz": 13.0, "highest_NQR_line_MHz": 3.89}, "Sb2": {"Vzz_1e21_V_per_m2": 1.82, "asymmetry": 0.0, "isotope": "121Sb", "quadrupole_coupling_size_MHz": 23.9, "highest_NQR_line_MHz": 7.16}, "As": {"Vzz_1e21_V_per_m2": -2.9, "asymmetry": 0.0, "Vzz_axis": "along c (towards a neighbouring La)", "isotope": "75As", "quadrupole_coupling_size_MHz": 21.8, "highest_NQR_line_MHz": 10.9}}}, "ground_state": {"method": "r²SCAN+rVV10", "program": "dft", "energy_above_hull_meV_per_atom": 21, "magnetic_order": "none"}, "notes_on_the_results": {"notes": ["By Löwdin's projections, As's p orbital along the axis of Vzz holds 1.34 electrons, and the two across it 1.34 each on average. These counts move charge from anions to cations, so they compare only between sites with like neighbours, and to about 0.03 electron. In our tests an imbalance of under 0.2 electron followed the gradient poorly.", "At La1, La2, La3, Sb1 and Sb2, a coarser mesh of k-points may change the gradient by up to a quarter, or by 0.04 × 10²¹ V/m² where it is small.", "The remaining notes are on the crystal's structure and ground state.", "The ground state's bands, in r²SCAN+rVV10, touch or overlap only slightly, and that functional can close a real gap."]}, "run_times": {"this_property": ["r²SCAN+rVV10 single point with electric field gradients, 2 runs (10 atoms): 15 s (675 k-points) and 25 s (1,323 k-points) on 16 vCPUs (AMD EPYC).", "r²SCAN+rVV10 single point (10 atoms, 256 k-points): 42 s on 4 vCPUs (AMD EPYC).", "Together these used 13 vCPU-minutes."]}}